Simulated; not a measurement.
{"formula": "C10H8Hg2N6S4", "space_group": "C2/c", "property": "effective masses", "method": {"name": "r²SCAN+rVV10 without spin–orbit coupling or phonons, as the bare bands' conductivity masses, averaged over each edge's carriers at 300 K", "program": "The DFT code and BoltzTraP2 26.3.1", "known_error": "We have no test on bands as narrow as its holes', whose masses depend strongly on the functional, and whose real carriers often hop as small polarons, while in our tests the electrons' masses of 12 semiconductors were 8% off HSE06's."}, "notes": ["The layers lie in the bc plane.", "A carrier's mass is the harmonic mean over directions.", "The distance to the next band is the least at one k-point, among the states within 0.1 eV of the edge.", "A density-of-states mass gives the effective density of states at 300 K, and can lie under the conductivity mass where a band isn't parabolic.", "The remaining notes are on the crystal's structure and ground state.", "The gap in r²SCAN+rVV10 is typically 20 to 30% too narrow, by our tests."], "structure": {"cell": {"a": 15.035, "b": 10.894, "c": 11.133, "beta": 114.55}, "sites": [["Hg", "8f", 0.2395, 0.0893, 0.1021], ["C", "8f", 0.0598, 0.1637, 0.4542], ["C", "8f", 0.1259, 0.4676, 0.1249], ["C", "8f", 0.1342, 0.0519, 0.7999], ["C", "8f", 0.1596, 0.2077, 0.4801], ["C", "8f", 0.1745, 0.3234, 0.4384], ["N", "8f", 0.1356, 0.3835, 0.0664], ["N", "8f", 0.143, 0.0245, 0.2322], ["N", "8f", 0.2374, 0.1353, 0.5425], ["H", "8f", 0.0104, 0.2403, 0.4433], ["H", "8f", 0.0296, 0.1107, 0.3628], ["H", "8f", 0.0608, 0.1041, 0.5333], ["H", "8f", 0.113, 0.3845, 0.3883], ["S", "8f", 0.1069, 0.4117, 0.7026], ["S", "8f", 0.116, 0.1602, 0.8919]], "relaxed_in": "r²SCAN+rVV10", "starting_structure": "a measured one from the Crystallography Open Database"}, "values": {"electron_mass_mₑ": 2.3, "electron_masses_by_direction_mₑ": {"at 10° from the normal to the ab plane": 1.1, "along b": 3.1, "at 10° from a": 8.7}, "electron_mass_within_layers_mₑ": 2.1, "electron_density_of_states_mass_mₑ": 3.6, "effective_density_of_conduction_states_at_300_K_per_cm3": 1.7e+20, "conduction_bottom_at": "Γ", "distance_to_the_next_conduction_band_eV": 0.0, "hole_mass_mₑ": 6.8, "hole_masses_by_direction_mₑ": {"along b": 4.5, "at 17° from a": 6.6, "at 17° from the normal to the ab plane": 14}, "hole_mass_within_layers_mₑ": 6.1, "hole_density_of_states_mass_mₑ": 5.2, "effective_density_of_valence_states_at_300_K_per_cm3": 3e+20, "valence_top_at": "Γ", "distance_to_the_next_valence_band_eV": 0.0}, "ground_state": {"method": "r²SCAN+rVV10", "program": "dft", "energy_above_hull_meV_per_atom": 285, "magnetic_order": "none"}, "run_times": {"this_property": ["r²SCAN+rVV10 single point with band energies, 6 runs (60 atoms, 16 k-points): from 11 s (bands at 1 k-point) to 3.8 min (bands at 320 k-points) on 16 vCPUs (AMD EPYC), summing to 9.1 min.", "BoltzTraP2, band interpolation and Boltzmann transport (60 atoms, 14 bands, 429 irreducible k-points): 5 s on 4 vCPUs (Intel Xeon).", "Together these used 2.4 vCPU-hours."]}}